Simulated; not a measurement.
{"formula": "CsRb3Np2S6", "space_group": "C2/m", "property": "magnetic ordering temperature, exchange couplings and magnons", "method": {"name": "r²SCAN linear response, with a classical Monte Carlo", "program": "The DFT code and UppASD 6.0.2", "known_error": "Our tests had too few crystals with such spins to give its error."}, "notes": ["These values belong to the calculated collinear order, which may well not be the real one, and another order would have others.", "The spins are turned slightly, with all the electrons free to relax, and the energy is mapped on E = −Σ J e·e over pairs of unit vectors, so a positive J favours parallel spins.", "The response is on a k-mesh of 36 points, with 252 empty bands and a smearing of 0.05 eV.", "The Curie–Weiss temperature is much rougher than an ordering temperature, and can have the wrong sign where couplings compete.", "With the same couplings, quantum spins S would have mean-field and Curie–Weiss temperatures (S + 1)/S times as large as these classical ones.", "The remaining notes are on the crystal's structure and ground state.", "A partly filled 5f shell has several states in r²SCAN, and a calculation can end in one that is up to 0.1 eV per atom above the lowest, with another gap and another ranking of the magnetic orders.", "The ground state's moments on neptunium are the spins alone, without the orbital moments that spin–orbit coupling brings. The real moments on neptunium, and their order, may be quite different, or they may vanish.", "r²SCAN puts the filled 5f levels of neptunium too high and the empty ones too low, so the real gap may be much wider than r²SCAN's.", "With spin–orbit coupling a gap in r²SCAN+rVV10 is usually too narrow, so it needn't be nearer the real one than the gap without.", "r²SCAN+rVV10 can choose the wrong magnetic order, or give one to a crystal that really has none."], "caution": "Some of these results are doubtful; see the notes after them.", "structure": {"cell": {"a": 19.477, "b": 4.197, "c": 9.259, "beta": 103.68}, "sites": [["Cs", "2a", 0, 0, 0], ["Rb", "2c", 0, 0, 0.5], ["Rb", "4i", 0.3471, 0, 0.1623], ["Np", "4i", 0.3265, 0, 0.6584], ["S", "4i", 0.1802, 0, 0.1523], ["S", "4i", 0.181, 0, 0.5507], ["S", "4i", 0.4603, 0, 0.7172]], "relaxed_in": "r²SCAN+rVV10", "starting_structure": "a calculated one from the Alexandria database"}, "values": {"neel_temperature_K": null}, "ground_state": {"method": "r²SCAN+rVV10", "program": "dft", "energy_above_hull_meV_per_atom": 44, "magnetic_order": "antiferromagnetic"}, "notes_on_the_results": {"notes": ["Because of the f moments of Np, none of the figures below is given as a value.", "In this calculation it is an insulator. Its spins are Np 2.98 μB, with what they induce around them. Spin–orbit coupling is left out, and the functional describes the f moments of Np badly, so what follows may be far from the truth.", "The chief couplings in meV, each with the first atom's number of such neighbours and how their spins lie: Np–Np +3.29 (2 at 4.20 Å, opposed), +4.75 (2 at 4.21 Å, half opposed), +0.12 (1 at 7.28 Å, parallel), +0.09 (1 at 7.28 Å, opposed), +0.02 (2 at 9.11 Å, parallel).", "All of one atom's couplings add up to: Np −6.59 meV. In such a sum each counts as positive where it favours this order. The model fades them out between 7 and 14 Å, and each sum is of the faded ones, though the chief couplings are given whole. Pairs that the crystal's symmetry relates have different couplings in this order, which no Heisenberg model on a rigid lattice would give. The couplings are therefore averaged, and then add up to: Np −6.74 meV. In the model, parallel spins lie 11 meV per spin below this order, with the structure held.", "Cooled in UppASD, the model ends in another collinear order, 11 meV per spin below this order. In that state the Np–Np pairs at 4.20 Å that are opposed in this order have a mean cosine of +1.00, and the Np–Np pairs at 4.21 Å that are opposed in this order have a mean cosine of +1.00. That is for the averaged couplings. With those that were calculated, a small turn lowers this order's energy markedly, so a canted state or another order may lie lower.", "In a classical Monte Carlo (UppASD) the cooled state orders at 6.5 K, against 63 K in mean field. That state isn't the collinear order that was calculated. Couplings from small turns may not hold so far from the calculated order, so they suggest only that turning some spins would lower it. Its couplings of over a twentieth of the strongest join the spins only into chains. The Monte Carlo's figure then rests on what little holds the order together, and on the shape of the sample that was simulated, so it isn't given as a value. Whether and where the real crystal orders would also depend on quantum fluctuations and on the anisotropy, which is left out. The Curie–Weiss temperature is +63 K for these classical spins.", "In our tests this response put near neighbours' couplings up to about 4 meV too far in favour of the order that it started from. With couplings as weak as these, that can decide whether the order is stable, and raise its temperature and its magnons' energies and speeds."]}, "run_times": {"this_property": ["r²SCAN single point (24 atoms, 24 k-points, spin-polarised, light settings): 38 s on 16 vCPUs (AMD EPYC).", "r²SCAN single point with exchange couplings (24 atoms, 36 k-points, spin-polarised): 21 min on 32 vCPUs (Intel Xeon).", "UppASD, classical Heisenberg Monte Carlo temperature scan with the model's ground state (4 spins and 122 couplings per cell, supercells of some thousands of spins): 47 s on 16 vCPUs (AMD EPYC).", "Together these used 12 vCPU-hours."]}}